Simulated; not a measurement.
{"formula": "V2NiPt3", "space_group": "Cmmm", "property": "relaxed structure and formation energy", "method": {"name": "r²SCAN", "program": "dft", "known_error": "On magnetic metals in our tests, it missed measured formation enthalpies by 0.08 eV per atom and volumes by 2% on average. Its competing phases and elements may have used any of our builds. Put on one zero, their energies agreed within 0.13 meV per atom in nine of ten, but about one magnetic run in fifty ended in another state."}, "notes": ["A learned potential took the relaxation's first steps, and DFT finished it. No distortion of lower symmetry was looked for, except any that an order of spins or orbitals brings, so the crystal may be unstable against one.", "The values with spin–orbit coupling rest on a further run, with no atom moved and the spins started along c. All the others leave it out.", "The hull is built from a list of measured and predicted phases of these elements, in the same method. Most of those were relaxed by a learned potential and then loosely by DFT, which in a few left the potential's cell as it was.", "In our tests the cohesive energies of 22 transition metals missed by 0.4 eV per atom on average, and a compound carries its elements' errors in proportion.", "The states at the Fermi level are averaged over about 0.1 eV.", "A label such as Pt1 counts that element's sites, in the structure's order.", "The formation energy is relative to bcc V, ferromagnetic fcc Ni and fcc Pt.", "Our list of phases has no other structure of this formula, so none was compared.", "r²SCAN can give a metal moments that are too large, or that the real one lacks, and can choose the wrong order.", "r²SCAN's large moments on V made several metals' volumes over 5% too large in our tests."], "values": {"formation_energy_eV_per_atom": -0.498, "energy_above_hull_meV_per_atom": 60, "cohesive_energy_eV_per_atom": 5.67, "band_gap_eV": 0.0, "states_at_fermi_level_per_eV_per_atom": 0.92, "unenhanced_sommerfeld_coefficient_mJ_per_K2_per_mol_of_atoms": 2.17, "density_g_per_cm3": 14.82, "volume_Å3_per_atom": 13.93, "magnetic_order": "antiferromagnetic", "kind_of_order_is_decided_in_this_method": true, "net_moment_μB_per_formula_unit": 0.0, "formation_energy_with_spin_orbit_eV_per_atom": -0.491, "band_gap_with_spin_orbit_eV": 0.0, "states_at_fermi_level_with_spin_orbit_per_eV_per_atom": 0.95, "dimensions_of_bonding": 3, "is_polar": false, "nearest_neighbours_Å": {"Ni–Pt": 2.68, "V–Pt": 2.69}, "neighbours": {"V": "8 Pt (4 at 2.69 and 4 at 2.70 Å), 2 V at 2.71 Å and 2 Ni at 2.72 Å [cuboctahedron]", "Ni": "8 Pt (4 at 2.68 and 4 at 2.70 Å) and 4 V at 2.72 Å [cuboctahedron]", "Pt1": "4 V at 2.69 Å, 4 Ni at 2.70 Å and 4 Pt at 2.71 Å [cuboctahedron]", "Pt2": "2 Ni at 2.68 Å, 6 V (2 at 2.69 and 4 at 2.70 Å) and 4 Pt (2 at 2.71 and 2 at 2.73 Å) [cuboctahedron]"}, "shortest_distances_of_other_pairs_Å": {"Ni–Ni": 3.77}, "lowest_mixture_of_other_formulas": [{"formula": "VNiPt2", "space_group": "Pmmn", "share_of_atoms": 0.667, "formation_energy_eV_per_atom": -0.498, "structure_is_from": "Alexandria"}, {"formula": "VPt", "space_group": "Pmma", "share_of_atoms": 0.333, "formation_energy_eV_per_atom": -0.678, "structure_is_from": "the Materials Project"}], "energy_above_that_mixture_meV_per_atom": 60}, "structure": {"cell": {"a": 3.858, "b": 11.492, "c": 3.771}, "sites": [["V", "4i", 0, 0.333, 0], ["Ni", "2a", 0, 0, 0], ["Pt", "2c", 0.5, 0, 0.5], ["Pt", "4j", 0, 0.166, 0.5]], "relaxed_in": "r²SCAN", "before_relaxation": {"source": "a calculated one from the Alexandria database", "space_group": "Cmmm", "cell": {"a": 3.872, "b": 11.545, "c": 3.801}, "sites": [["V", "4i", 0, 0.3338, 0], ["Ni", "2a", 0, 0, 0], ["Pt", "2c", 0.5, 0, 0.5], ["Pt", "4j", 0, 0.167, 0.5]]}}, "run_times": {"relaxation_and_ground_state": ["The learned potential PET-OMat, first guess at the structure, which DFT may not use (6 atoms): 11 s on 4 vCPUs (AMD EPYC).", "r²SCAN single point, 15 runs: from 9 s (6 atoms, 378 k-points, light settings) to 40 s (12 atoms, 200 k-points, spin-polarised, light settings) on 4 vCPUs (Intel Xeon), summing to 6.2 min.", "r²SCAN single point, 9 runs (spin-polarised): from 13 s (12 atoms, 200 k-points, light settings) to 1.9 min (24 atoms, 384 k-points) on 16 vCPUs (Intel Xeon), summing to 5.0 min.", "r²SCAN relaxation, 6 runs (spin-polarised): from 13 s (6 atoms, 1,536 k-points, 4 steps) to 3.4 min (24 atoms, 144 k-points, 6 steps) on 16 vCPUs, summing to 5.2 min.", "r²SCAN single point with band energies (12 atoms, 768 k-points, bands at 320 k-points, spin-polarised): 2.3 min on 16 vCPUs (Intel Xeon).", "r²SCAN single point with density of states (12 atoms, 147 k-points, 1,176-point k-mesh for the density of states, spin-polarised): 14 s on 16 vCPUs (AMD EPYC).", "r²SCAN+SOC single point with density of states (12 atoms, 147 k-points, 1,176-point k-mesh for the density of states): 62 s on 16 vCPUs (AMD EPYC).", "Together these used 4.1 vCPU-hours."]}}